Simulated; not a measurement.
{"formula": "MoZn", "space_group": "P2_1/m", "property": "relaxed structure and formation energy", "method": {"name": "r²SCAN", "program": "dft", "known_error": "On alloys and other crystals with few anions or none in our tests, it missed measured formation enthalpies by 0.05 eV per atom and volumes by 1.5% on average. Its competing phases and elements may have used any of our builds. Put on one zero, their energies agreed within 0.13 meV per atom in nine of ten, but about one magnetic run in fifty ended in another state."}, "notes": ["A learned potential took the relaxation's first steps, and DFT finished it. No distortion of lower symmetry was looked for, except any that an order of spins or orbitals brings, so the crystal may be unstable against one.", "The hull is built from a list of measured and predicted phases of these elements, in the same method. Most of those were relaxed by a learned potential and then loosely by DFT, which in a few left the potential's cell as it was.", "In our tests the cohesive energies of 22 transition metals missed by 0.4 eV per atom on average, and a compound carries its elements' errors in proportion.", "The states at the Fermi level are averaged over about 0.1 eV.", "The formation energy is relative to bcc Mo and hcp Zn.", "Our list of phases has no other structure of this formula, so none was compared."], "structure": {"cell": {"a": 2.711, "b": 4.327, "c": 5.056, "beta": 96.9}, "sites": [["Mo", "2e", 0.0935, 0.25, 0.3731], ["Zn", "2e", 0.4991, 0.25, 0.8749]], "relaxed_in": "r²SCAN", "before_relaxation": {"source": "a calculated one from the Alexandria database", "space_group": "P2_1/m", "cell": {"a": 2.723, "b": 4.367, "c": 5.121, "beta": 97.23}, "sites": [["Mo", "2e", 0.0936, 0.25, 0.3739], ["Zn", "2e", 0.4971, 0.25, 0.8752]]}}, "values": {"formation_energy_eV_per_atom": 0.046, "energy_above_hull_meV_per_atom": 98, "cohesive_energy_eV_per_atom": 3.51, "band_gap_eV": 0.0, "states_at_fermi_level_per_eV_per_atom": 0.4, "unenhanced_sommerfeld_coefficient_mJ_per_K2_per_mol_of_atoms": 0.94, "density_g_per_cm3": 9.1, "volume_Å3_per_atom": 14.72, "magnetic_order": "none", "dimensions_of_bonding": 3, "is_polar": false, "nearest_neighbours_Å": {"Zn–Zn": 2.51, "Mo–Mo": 2.6}, "neighbours": {"Mo": "6 Mo (2 at 2.60, 2 at 2.71 and 2 at 3.24 Å) and 8 Zn at 2.64 to 3.16 Å", "Zn": "4 Zn (2 at 2.51 and 2 at 2.71 Å) and 7 Mo at 2.64 to 2.89 Å"}, "lowest_mixture_of_other_formulas": [{"formula": "MoZn3", "space_group": "Pm-3m", "share_of_atoms": 0.667, "formation_energy_eV_per_atom": -0.078, "structure_is_from": "OQMD"}, {"formula": "Mo", "share_of_atoms": 0.333}], "energy_above_that_mixture_meV_per_atom": 98}, "notes_on_the_results": {"notes": ["No lower state came from starting with parallel spins."]}, "run_times": {"relaxation_and_ground_state": ["The learned potential PET-MAD, first guess at the structure, which DFT may not use (4 atoms): 14 s on 4 vCPUs (AMD EPYC).", "r²SCAN single point, 4 runs (4 atoms): from 8 s (520 k-points, light settings) to 27 s (520 k-points, spin-polarised, light settings) on 4 vCPUs (Intel Xeon), summing to 58 s.", "r²SCAN relaxation, 2 runs (4 atoms): 13 s (660 k-points, 8 steps) and 32 s (3,600 k-points, 6 steps) on 16 vCPUs (Intel Xeon).", "r²SCAN single point with band energies (4 atoms, 768 k-points, bands at 1,019 k-points): 27 s on 16 vCPUs (Intel Xeon).", "Together these used 24 vCPU-minutes."]}}